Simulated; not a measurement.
{"formula": "Sc2Mg6Zr", "space_group": "P6/mmm", "property": "Bader charges", "method": {"name": "r²SCAN, with Bader's analysis of the density", "program": "our DFT code", "known_error": "In our tests on over 100 crystals, our DFT code's and VASP's mean charges of an element differed by 0.01 e in the median, and by about 0.3 e at most, in perchlorates, where our DFT code's match a calculation with all the electrons."}, "notes": ["A Bader charge is not an oxidation state: in a salt it's usually smaller, and in an alloy it also counts how the atoms share the space.", "Our own script averages the atoms' charges, and gives any maximum of the density on a bond between two like atoms of a non-metal or metalloid to those atoms.", "Electrons between the atoms, as in an electride, count as an atom's unless the density has a maximum there."], "caution": "Some of these results are doubtful; see the notes after them.", "values": {"mean_charges_e": {"Sc": -0.42, "Mg": null, "Zr": -3.06}, "mean_basin_volumes_Å3": {"Sc": 30.1, "Mg": 13.4, "Zr": 55.6}, "electrons_outside_the_atoms_per_formula_unit": null}, "structure": {"cell": {"a": 8.715, "c": 3.138}, "sites": [["Sc", "2c", "1/3", "2/3", 0], ["Mg", "6k", 0.3323, 0, 0.5], ["Zr", "1a", 0, 0, 0]], "relaxed_in": "r²SCAN", "starting_structure": "a calculated one from the Alexandria database"}, "ground_state": {"method": "r²SCAN", "program": "our DFT code", "energy_above_hull_meV_per_atom": 62, "magnetic_order": "none"}, "notes_on_the_results": {"notes": ["The density has maxima away from the nuclei, whose 1.04 electrons per formula unit belong to no atom.", "Some are so faint that a small change of the density could remove them. Mg has +0.82 e with them and about +0.65 without, so its charge is not settled.", "The basins leave out 5% of the cell, where the density is under 0.001 electrons per bohr³ or belongs to no atom."]}, "run_times": {"this_property": ["Our DFT code, r²SCAN single point with Bader charges (9 atoms, 576 k-points): 78 s on 4 vCPUs (AMD EPYC)."]}}